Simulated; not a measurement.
{"formula": "Ni8P2S", "space_group": "C2/m", "property": "Bader charges", "method": {"name": "r²SCAN, with Bader's analysis of the density", "program": "our DFT code", "known_error": "In our tests on over 100 crystals, our DFT code's and VASP's mean charges of an element differed by 0.01 e in the median, and by about 0.3 e at most, in perchlorates, where our DFT code's match a calculation with all the electrons."}, "notes": ["Sites are numbered by element in the order of the structure's list, and are given only where an element's atoms differ by 0.05 e or more.", "A Bader charge is not an oxidation state: in a salt it's usually smaller, and in an alloy it also counts how the atoms share the space.", "Our own script averages the atoms' charges, and gives any maximum of the density on a bond between two like atoms of a non-metal or metalloid to those atoms.", "Electrons between the atoms, as in an electride, count as an atom's unless the density has a maximum there."], "structure": {"cell": {"a": 13.696, "b": 3.539, "c": 5.185, "beta": 107.11}, "sites": [["Ni", "4i", 0.0913, 0, 0.4455], ["Ni", "4i", 0.1679, 0, 0.971], ["Ni", "4i", 0.2856, 0, 0.6793], ["Ni", "4i", 0.4666, 0, 0.2285], ["P", "4i", 0.3191, 0, 0.3021], ["S", "2a", 0, 0, 0]], "relaxed_in": "r²SCAN", "starting_structure": "a calculated one from the Alexandria database"}, "values": {"mean_charges_e": {"Ni": 0.19, "P": -0.38, "S": -0.73}, "charges_of_unlike_sites_e": {"Ni1": 0.19, "Ni2": 0.2, "Ni3": 0.13, "Ni4": 0.23}, "mean_basin_volumes_Å3": {"Ni": 10.3, "P": 12.0, "S": 13.9}}, "ground_state": {"method": "r²SCAN", "program": "our DFT code", "energy_above_hull_meV_per_atom": 86, "magnetic_order": "none"}, "run_times": {"this_property": ["Our DFT code, r²SCAN single point with Bader charges (11 atoms, 768 k-points): 26 s on 16 vCPUs (AMD EPYC)."]}}